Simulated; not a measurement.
{"formula": "Ag2Zn6Al", "space_group": "C2/c", "property": "Bader charges", "method": {"name": "r²SCAN, with Bader's analysis of the density", "program": "our DFT code", "known_error": "In our tests on over 100 crystals, our DFT code's and VASP's mean charges of an element differed by 0.01 e in the median, and by about 0.3 e at most, in perchlorates, where our DFT code's match a calculation with all the electrons."}, "notes": ["Sites are numbered by element in the order of the structure's list, and are given only where an element's atoms differ by 0.05 e or more.", "A Bader charge is not an oxidation state: in a salt it's usually smaller, and in an alloy it also counts how the atoms share the space.", "Our own script averages the atoms' charges, and gives any maximum of the density on a bond between two like atoms of a non-metal or metalloid to those atoms.", "Electrons between the atoms, as in an electride, count as an atom's unless the density has a maximum there."], "caution": "The crystal's structure or ground state is in some doubt; see the notes after the results.", "values": {"mean_charges_e": {"Ag": -0.36, "Zn": -0.05, "Al": 1.04}, "charges_of_unlike_sites_e": {"Zn1": -0.09, "Zn2": 0.04, "Zn3": -0.11}, "mean_basin_volumes_Å3": {"Ag": 19.6, "Zn": 15.2, "Al": 10.7}}, "structure": {"cell": {"a": 7.45, "b": 11.098, "c": 7.83, "beta": 119.2}, "sites": [["Ag", "8f", 0.2155, 0.2484, 0.2974], ["Zn", "8f", 0.0602, 0.4138, 0.4361], ["Zn", "8f", 0.1605, -0.0001, 0.6887], ["Zn", "8f", 0.133, 0.1533, 0.9327], ["Al", "4e", 0, 0.6255, 0.25]], "relaxed_in": "r²SCAN", "starting_structure": "a calculated one from the Alexandria database"}, "ground_state": {"method": "r²SCAN", "program": "our DFT code", "energy_above_hull_meV_per_atom": 59, "magnetic_order": "none"}, "notes_on_the_results": {"notes": ["The remaining notes are on the crystal's structure and ground state.", "The crystal's relaxation moved far from the starting structure."]}, "run_times": {"this_property": ["Our DFT code, r²SCAN single point with Bader charges (18 atoms, 360 k-points): 38 s on 16 vCPUs (Intel Xeon)."]}}